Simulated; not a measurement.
{"formula": "K2LiGaF6", "space_group": "Fm-3m", "property": "effective masses", "method": {"name": "r²SCAN without spin–orbit coupling or phonons, as the bare bands' conductivity masses, averaged over each edge's carriers at 300 K", "program": "The DFT code and BoltzTraP2 26.3.1", "known_error": "We have no test on bands as narrow as its holes', whose masses depend strongly on the functional, and whose real carriers often hop as small polarons, while in our tests the electrons' masses of 12 semiconductors were 8% off HSE06's."}, "notes": ["The distance to the next band is the least at one k-point, among the states within 0.1 eV of the edge.", "The remaining notes are on the crystal's structure and ground state.", "The gap of a halide in r²SCAN is typically 25 to 35% too narrow, by our tests."], "values": {"electron_mass_mₑ": 0.68, "electron_density_of_states_mass_mₑ": 0.67, "effective_density_of_conduction_states_at_300_K_per_cm3": 1.4e+19, "conduction_bottom_at": "Γ", "distance_to_the_next_conduction_band_eV": 3.46, "hole_mass_mₑ": 4.3, "hole_density_of_states_mass_mₑ": 15, "effective_density_of_valence_states_at_300_K_per_cm3": 1.4e+21, "valence_top_at": "Γ", "distance_to_the_next_valence_band_eV": 0.0}, "structure": {"cell": {"a": 7.926}, "sites": [["K", "8c", 0.25, 0.25, 0.25], ["Li", "4a", 0, 0, 0], ["Ga", "4b", 0.5, 0.5, 0.5], ["F", "24e", 0.2604, 0, 0]], "relaxed_in": "r²SCAN", "starting_structure": "a calculated one from the Materials Project"}, "ground_state": {"method": "r²SCAN", "program": "dft", "energy_above_hull_meV_per_atom": 0, "magnetic_order": "none"}, "notes_on_the_results": {"notes": ["Three bands meet at the valence top, to within 5 meV."]}, "run_times": {"this_property": ["r²SCAN single point with band energies, 3 runs (10 atoms, 4×4×4 k-mesh): from 5 s (bands at 91 k-points) to 8 s (bands at 22 k-points) on 4 vCPUs (AMD EPYC), summing to 20 s.", "r²SCAN single point with band energies, 2 runs (10 atoms, 4×4×4 k-mesh, bands at 320 k-points): 6 to 19 s each on 16 vCPUs (Intel Xeon).", "BoltzTraP2, band interpolation and Boltzmann transport (10 atoms, 9 bands, 210 irreducible k-points): 9 s on 4 vCPUs (AMD EPYC).", "Together these used 8.6 vCPU-minutes."]}}